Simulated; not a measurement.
{"formula": "ZnTe", "space_group": "F-43m", "property": "point defect", "of": {"defect": "interstitial Zn"}, "method": {"name": "DD-RSH-CAM supercell at one k-point, with the atoms held where r²SCAN+rVV10 left them after a search in PBEsol, and corrected for its size", "program": "VASP 6.6.1, with our DFT code for the band gap and the permittivities, and pydefect 0.10.1 for the correction", "known_error": "This sort of defect wasn't checked systematically, but donors' levels deeper than 0.1 eV were 0.4 eV from measured ones on average, and anion vacancies' 0.2 eV."}, "notes": ["Charges from +2 to −2 were calculated, in a supercell of 54 atoms whose images lie 12.9 Å apart. There, at one mean-value k-point, away from Γ, VASP relaxed 13 defect structures with PBEsol, and then, with r²SCAN+rVV10, the best at each charge that the defect held. A relaxation stops, often at its first step in the second functional, once it is predicted to gain under 4 meV more in the first or 8 meV in the second, and that gain is counted. One that runs out of steps may have up to 50 meV left. The size correction (after Kumagai and Oba) uses a static permittivity of 10.3.", "Each charge's spin was chosen in PBEsol, at a k-point that splits degenerate levels, so a higher one may be the true one. Only the nearest neighbours are listed, so longer bonds may be left out.", "The remaining notes are on the crystal's structure and ground state.", "The gap in r²SCAN+rVV10 is typically 20 to 30% too narrow, by our tests.", "With spin–orbit coupling a gap in r²SCAN+rVV10 is usually too narrow, so it needn't be nearer the real one than the gap without."], "structure": {"cell": {"a": 6.082}, "sites": [["Zn", "4a", 0, 0, 0], ["Te", "4c", 0.25, 0.25, 0.25]], "relaxed_in": "r²SCAN+rVV10", "starting_structure": "a calculated one from the Materials Project"}, "values": {"host_band_gap_eV": 2.8, "stable_charges": [2, 1, 0], "transition_levels": [{"charges": "+2/+1", "above_valence_band_eV": 1.4, "below_conduction_band_eV": 1.4}, {"charges": "+1/0", "above_valence_band_eV": 1.65, "below_conduction_band_eV": 1.15}]}, "ground_state": {"method": "r²SCAN+rVV10", "program": "our DFT code", "energy_above_hull_meV_per_atom": 0, "magnetic_order": "none"}, "notes_on_the_results": {"notes": ["VASP then ran DD-RSH-CAM on five of the defect's structures and on the perfect cell, with the atoms held. Those are the states that were stable in r²SCAN or might become so, and the hybrid hasn't tested any other charge. The valence-band top is the perfect cell's highest level, moved by r²SCAN's step from its k-point to the true top, and the gap of 2.8 eV is DD-RSH-CAM's by our DFT code. These values leave out spin–orbit coupling, which narrows the ground state's gap by 0.28 eV. DD-RSH-CAM's share of exact exchange falls from 100% at short range to 13% at long range, which is the inverse of the crystal's electronic permittivity, and is half way between at 0.4 Å.", "As the Fermi level rises through the gap, the defect's charge goes from +2 to +1, then 0. (+2/+1) lies 1.40 eV above the valence-band top and 1.40 eV below the conduction-band bottom. (+1/0) lies 1.65 eV above the valence-band top and 1.15 eV below the conduction-band bottom. No negative state was found to be stable in the gap (though the crossing (0/−1) lies only 0.42 eV inside the conduction band).", "Counting from the valence-band top, the study from r²SCAN+rVV10's energies, in HSE06's gap of 2.3 eV, has (+2/+1) at 0.94 eV; (+1/0) at 1.19 eV. That puts (+2/+1) 1.38 eV and (+1/0) 1.13 eV below HSE06's conduction-band bottom.", "At a charge of +2, it has 4 Te at 2.66 to 2.69 Å and 6 Zn at 3.12 to 3.16 Å. At a charge of +1, with one unpaired electron and 43% of the atoms' spin on one Zn, it has 4 Zn at 2.71 Å and 6 Te at 3.03 to 3.13 Å. At a charge of 0, it has 4 Zn at 2.59 to 2.68 Å and 5 Te at 3.04 to 3.13 Å.", "The remaining notes are on the crystal's structure and ground state.", "The crystal's relaxation began in space group P3_1 with 6 atoms in the primitive cell, and ended within 0.03 Å of the higher symmetry of space group F-43m."]}, "run_times": {"this_property": ["Our DFT code, r²SCAN DFPT permittivity and Born charges with their ground state (2 atoms, 7×7×7 k-mesh, further k-points of its own for the field's response): 13 s on 4 vCPUs (AMD EPYC).", "Our DFT code, RPA@r²SCAN dielectric matrix at one q-point with its ground state (2 atoms, 2×2×2 k-mesh, 505 empty bands, 150 eV screening cutoff): 4 s on 4 vCPUs (AMD EPYC).", "Our DFT code, DD-RSH-CAM single point (2 atoms, 6×6×6 k-mesh): 8 s on 16 vCPUs (AMD EPYC).", "Our DFT code, DD-RSH-CAM's screened stand-in single point with band energies (2 atoms, 6×6×6 k-mesh, bands at 3 k-points): 17 s on 16 vCPUs (AMD EPYC).", "Our DFT code, r²SCAN single point, 2 runs (2 atoms): 4 s (6×6×6 k-mesh) and 6 s (9×9×9 k-mesh) on 4 vCPUs.", "Our DFT code, r²SCAN single point with band energies, 3 runs (2 atoms): from 5 s (7×7×7 k-mesh, bands at 4 k-points) to 7 s (6×6×6 k-mesh, bands at 45 k-points) on 4 vCPUs (AMD EPYC), summing to 18 s.", "Our DFT code, HSE06 single point with band energies (2 atoms, 6×6×6 k-mesh, bands at 3 k-points): 13 s on 16 vCPUs (AMD EPYC).", "Our DFT code, r²SCAN DFPT Γ-point phonons, permittivity and Born charges with their ground state (2 atoms, 7×7×7 k-mesh, further k-points of its own for the field's response): 16 s on 4 vCPUs (AMD EPYC).", "pydefect, finite-size charge corrections, 18 runs: 2 to 3 s each on 4 vCPUs, summing to 42 s.", "Its runs, timed or not, include those on the perfect crystal, and the semilocal search for the defect's structures."]}}